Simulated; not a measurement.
{"formula": "NaCaTmBr6", "space_group": "P-31c", "property": "refractive index and optical absorption", "method": {"name": "r²SCAN+rVV10 by independent particles, moved to HSE06's gap, without excitons, local fields, phonons or spin–orbit coupling", "program": "our DFT code", "known_error": "We have no test with 4f electrons held in the core, and in our tests on 54 other crystals with direct gaps over 1.2 eV, it missed the refractive index measured below the gap by 3% on average."}, "notes": ["The 4f electrons of Tm are held in the core, so every transition from or to them is missing, and the real crystal can absorb light below these onsets.", "The onsets rest on HSE06's gap, which is too narrow in such halides, and leave out excitons, which lower a real edge and so take back part of that error. In our tests on five, that gap lay from 1.5 eV under the measured edge of absorption to 0.3 above it.", "The remaining notes are on the crystal's structure and ground state.", "Tm is calculated as trivalent, with its 4f electrons held in the core, so their moment and levels are left out. Its PAW file is pslibrary's, regenerated with an added f projector that was set by agreement with VASP.", "Tm's empty 4f level may really lie below the conduction band, and narrow the gap.", "The gap in r²SCAN+rVV10 is usually too narrow, unless a real 4f level lies inside it."], "values": {"refractive_index_at_long_wavelengths": 1.79, "electronic_permittivity": 3.22, "refractive_index_at_589_nm": 1.83, "refractive_index_at_589_nm_by_polarisation": {"across c": 1.83, "along c": 1.82}, "birefringence_at_long_wavelengths": 0.014, "birefringence_at_589_nm": 0.015, "abbe_number": 33, "onset_of_direct_absorption_at_1_per_μm_eV": 5.71, "onset_above_band_gap_eV": 0.25, "onset_of_direct_absorption_at_10_per_μm_eV": 5.9, "direct_absorption_at_589_nm_per_μm": 0, "efficiency_of_an_ideal_solar_cell_0.5_μm_thick_by_direct_absorption_percent": 0.0}, "structure": {"cell": {"a": 7.14, "c": 12.774}, "sites": [["Na", "2b", 0, 0, 0], ["Ca", "2c", "1/3", "2/3", 0.25], ["Tm", "2d", "2/3", "1/3", 0.25], ["Br", "12i", 0.0136, 0.3556, 0.6263]], "relaxed_in": "r²SCAN+rVV10", "starting_structure": "a calculated one from the Alexandria database"}, "ground_state": {"method": "r²SCAN+rVV10", "program": "our DFT code", "energy_above_hull_meV_per_atom": 0, "magnetic_order_without_4f_moments": "none"}, "notes_on_the_results": {"notes": ["Every transition is moved up by 0.76 eV, which makes the least direct gap 5.59 eV, as in HSE06. The band gap in HSE06 is 5.46 eV, and without phonons nothing is absorbed between the two.", "The transition across r²SCAN+rVV10's least direct gap, at M, is forbidden or nearly so: its Kane energy 2|p|²/m is under 0.01 eV. The first transition at that point whose mean Kane energy is 1 eV or more lies 0.69 eV higher.", "The polarisations' onsets lie close together: their spread, from where one reaches 1 per μm to where all do, is 0.03 eV.", "Up to 13 eV, the mean ε₂, smoothed by 0.1 eV, has peaks of 5.0 at 6.5 eV, 3.1 at 7.5 eV and 5.4 at 8.9 eV."]}, "run_times": {"this_property": ["Our DFT code, HSE06 single point with band energies (18 atoms, 12 k-points, bands at 3 k-points): 1.9 min on 16 vCPUs (Intel Xeon).", "Our DFT code, r²SCAN+rVV10 single point with independent-particle optics (18 atoms, 48 k-points, 190 bands, k·p interpolation between the k-points): 2.0 min on 4 vCPUs (Intel Xeon).", "Our DFT code, r²SCAN+rVV10 single point with independent-particle optics (18 atoms, 48 k-points, 1 k-point for the optics, 74 empty bands): 55 s on 4 vCPUs (Intel Xeon).", "Together these used 41 vCPU-minutes."]}}